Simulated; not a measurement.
{"formula": "Y2AuGa2", "space_group": "C2/m", "property": "Mössbauer parameters", "of": {"nucleus": "197Au"}, "method": {"name": "r²SCAN", "program": "dft", "known_error": "Those of linear gold(I) were 11 to 38% too small, and those of square-planar gold(III) up to 1.9 mm/s off, most of all where the measured one is near zero."}, "notes": ["Spin–orbit coupling is left out, which can move the gradients at and beside Au. In our tests it moved some heavy elements' by next to nothing, and Bi's in Bi₂Se₃ by over half.", "The line was fitted to shifts from −1.47 to +2.45 mm/s, so one outside that range may be further off."], "values": {"sites": {"Au": {"isomer_shift_mm_per_s": null, "quadrupole_splitting_mm_per_s": 2.39, "Vzz_1e21_V_per_m2": 22.4, "asymmetry": 0.17, "Vzz_axis": "at 85° to its shortest bond (to Ga)"}}}, "structure": {"cell": {"a": 10.63, "b": 4.398, "c": 10.575, "beta": 117.55}, "sites": [["Y", "4i", 0.0164, 0, 0.3302], ["Y", "4i", 0.186, 0, 0.1085], ["Au", "4i", 0.2724, 0, 0.6628], ["Ga", "4i", 0.3632, 0, 0.4426], ["Ga", "4i", 0.4732, 0, 0.1083]], "relaxed_in": "r²SCAN", "starting_structure": "a calculated one from the Alexandria database"}, "ground_state": {"method": "r²SCAN", "program": "dft", "energy_above_hull_meV_per_atom": 17, "magnetic_order": "none"}, "notes_on_the_results": {"notes": ["The parameters are for atoms at rest. Velocities are for the γ ray of 77.3 keV. The splitting has the sign of eQVzz, for the ground level's tabulated quadrupole moment Q of +547 mb (Stone, IAEA, INDC(NDS)-0833, 2021).", "At Au the isomer shift comes out as +4.51 mm/s.", "By Löwdin's projections in the DFT code, Au's d orbitals hold 9.51 electrons, and dxy + dx²−y² − (dxz + dyz)/2 − dz² is −0.03, with z along the axis of Vzz. These counts move charge from anions to cations, so they compare only between sites with like neighbours, and to about 0.03 electron. A positive imbalance makes Vzz more positive, but uneven p orbitals, which aren't counted, often outweigh it.", "The isomer shift is against a source in Pt, from the density at the nucleus by a straight line that is fitted to the measured shifts of 12 sites. It misses those by nearly a fifth of their range, so the shift isn't given as a value."]}, "run_times": {"this_property": ["r²SCAN single point with electric field gradients (10 atoms, 2,304 k-points): 2.6 min on 16 vCPUs (Intel Xeon).", "r²SCAN single point with electric field gradients on a coarser k-mesh as a check (10 atoms, 960 k-points): 89 s on 4 vCPUs (Intel Xeon).", "r²SCAN single point (10 atoms, 480 k-points): 19 s on 16 vCPUs (AMD EPYC).", "Together these used 52 vCPU-minutes."]}}